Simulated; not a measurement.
{"material": "amorphous Be₀.₅Hf₀.₅O₀.₉₁N₀.₃₉ on monolayer MoS₂", "family": "amorphous insulators on monolayer channels", "design": {"channel": "MoS2", "host": "Hf", "guest": "Be", "share": 0.5, "nitrogen": 0.3}, "what": "one cell of amorphous Be₀.₅Hf₀.₅O₀.₉₁N₀.₃₉", "formula": "Be26Hf26N20O48", "method": "Quenched from the melt with the learned potential PET-MAD, which also gave the vibrations, and relaxed with its cell in r²SCAN (our DFT code). The gap with vibrations is from one snapshot, so its difference from the gap at rest is noisy. A gap is at Γ. It passes over one filled level for every 20 anions, and up to as many empty ones that are spread over fewer than ten atoms. The optical permittivity is from r²SCAN in VASP.", "check_against_measurements": {"summary": "This method failed its check, against 20 barriers for holes by photoemission on MoS₂ and WS₂ of one or more layers. A change of insulator was 1.31 eV off (root mean square), where 0.5 was allowed and predicting no change gives 1.28. The values were 1.0 eV off, and the worst, one each of TiO₂ and ZnO, 2.5 eV. Three changes of channel on silica were 0.95 eV off, against 0.57. Six conduction edges by internal photoemission were from 0.4 eV too low to 1.4 eV too high. These figures are from before hydrogen was tethered to the anions in the melt. The channel's gap, which the barrier for electrons subtracts, is unchecked, as are the density, the permittivity and the bonds.", "properties": {}}, "caveats": ["By our own rule, a cell is partly crystallised if its cations' strongest Bragg peak is over half a perfect crystal's. Glassy ones have 0.15 to 0.4 of it, and some lie between.", "The hybrid's gaps of these glasses can miss those of real films by about 2 eV either way. Silica's is 9.9 eV against a measured 8.9 (Afanas'ev and Stesmans, 2000)."], "quench_ps": 14.1, "partly_crystallised": false, "density_g_cm3": 7.11, "optical_permittivity_zz": 4.307, "gap_ev": {"r2scan": 3.363, "hse06": 4.195, "dielectric_dependent_pbe0": 4.792, "dielectric_dependent_pbe0_with_vibrations": 4.733}, "cations": {"Be": {"anions_around": 3.423, "median_bond_angstrom": 1.607}, "Hf": {"anions_around": 6.077, "median_bond_angstrom": 2.155}}, "largest_force_left_ev_angstrom": 0.058, "structure_from_learned_potential": {"lattice_angstrom": [[11.121, 0.0, 0.0], [0.0, 11.121, 0.0], [0.0, 0.0, 11.121]], "sites_fractional": [["Hf", 0.9468, 0.3979, 0.9235], ["Be", 0.1287, 0.9377, 0.7986], ["Hf", 0.5685, 0.8086, 0.1761], ["Be", 0.084, 0.6626, 0.2167], ["Hf", 0.7434, 0.0389, 0.0957], ["O", 0.2254, 0.6781, 0.5412], ["O", 0.1808, 0.9764, 0.05], ["O", 0.8112, 0.7411, 0.909], ["O", 0.8715, 0.4445, 0.0754], ["Hf", 0.9518, 0.1195, 0.2632], ["N", 0.7271, 0.6996, 0.1837], ["Be", 0.7306, 0.9845, 0.3868], ["O", 0.6682, 0.1743, 0.7405], ["N", 0.4633, 0.9887, 0.6072], ["Hf", 0.0074, 0.0733, 0.975], ["Be", 0.1784, 0.8206, 0.5739], ["O", 0.6216, 0.4606, 0.7329], ["Be", 0.2648, 0.9834, 0.6198], ["N", 0.9733, 0.7018, 0.1271], ["Hf", 0.868, 0.8267, 0.2467], ["N", 0.5398, 0.1295, 0.2046], ["N", 0.9913, 0.511, 0.5728], ["N", 0.6108, 0.9124, 0.0415], ["Hf", 0.8317, 0.9023, 0.8054], ["O", 0.2071, 0.6924, 0.9798], ["N", 0.9239, 0.9676, 0.1241], ["Hf", 0.4774, 0.8833, 0.7707], ["O", 0.2081, 0.3375, 0.3653], ["Hf", 0.2973, 0.8697, 0.3026], ["N", 0.0158, 0.8983, 0.8823], ["O", 0.0433, 0.8043, 0.5472], ["O", 0.1101, 0.5622, 0.3102], ["Hf", 0.8658, 0.4038, 0.4855], ["O", 0.4094, 0.9085, 0.1683], ["O", 0.13, 0.453, 0.9938], ["O", 0.9178, 0.5492, 0.8193], ["N", 0.9501, 0.2683, 0.394], ["O", 0.4865, 0.4768, 0.5552], ["Be", 0.2124, 0.475, 0.3395], ["Hf", 0.5287, 0.5102, 0.0702], ["O", 0.7872, 0.3456, 0.8525], ["Hf", 0.8179, 0.629, 0.0471], ["Hf", 0.1744, 0.2277, 0.7443], ["Be", 0.4496, 0.4571, 0.293], ["Be", 0.1673, 0.5689, 0.9188], ["Hf", 0.0427, 0.6426, 0.4654], ["Be", 0.2649, 0.0483, 0.9477], ["Be", 0.2303, 0.0696, 0.418], ["Hf", 0.8626, 0.8482, 0.529], ["O", 0.3863, 0.9947, 0.8936], ["O", 0.6917, 0.1216, 0.4379], ["O", 0.2495, 0.3766, 0.6328], ["O", 0.0317, 0.2153, 0.6523], ["Be", 0.3998, 0.1267, 0.5855], ["O", 0.6194, 0.1427, 0.9753], ["N", 0.3119, 0.1719, 0.0669], ["Be", 0.8455, 0.6673, 0.7952], ["Be", 0.5634, 0.8133, 0.5109], ["O", 0.2707, 0.1175, 0.6486], ["O", 0.1631, 0.0707, 0.8502], ["O", 0.5419, 0.3617, 0.9157], ["N", 0.8806, 0.7016, 0.3906], ["Be", 0.0961, 0.2602, 0.403], ["Be", 0.2353, 0.5005, 0.695], ["O", 0.1371, 0.5429, 0.7798], ["Be", 0.7587, 0.2757, 0.7311], ["Be", 0.6194, 0.4964, 0.6004], ["N", 0.8521, 0.0024, 0.6459], ["O", 0.0746, 0.1605, 0.1343], ["O", 0.415, 0.7398, 0.8691], ["O", 0.718, 0.5334, 0.517], ["Hf", 0.3679, 0.3415, 0.4827], ["O", 0.8253, 0.0605, 0.9202], ["Hf", 0.0862, 0.8177, 0.0359], ["O", 0.3507, 0.1583, 0.4416], ["Be", 0.7879, 0.3631, 0.1657], ["Be", 0.6704, 0.4373, 0.8646], ["N", 0.8938, 0.981, 0.3871], ["Hf", 0.4547, 0.3824, 0.7451], ["Hf", 0.9321, 0.1337, 0.5347], ["O", 0.364, 0.5529, 0.7159], ["O", 0.2541, 0.0524, 0.2703], ["Be", 0.2001, 0.0902, 0.1398], ["O", 0.8129, 0.2816, 0.602], ["Be", 0.6745, 0.0899, 0.851], ["Be", 0.395, 0.6131, 0.8321], ["O", 0.3757, 0.5281, 0.9473], ["Be", 0.4008, 0.9104, 0.5005], ["N", 0.448, 0.7942, 0.4076], ["Be", 0.6104, 0.2784, 0.0049], ["O", 0.1028, 0.1236, 0.4323], ["O", 0.5512, 0.5475, 0.2577], ["N", 0.7709, 0.417, 0.3101], ["O", 0.2104, 0.8857, 0.7013], ["Hf", 0.6544, 0.0375, 0.6106], ["O", 0.5075, 0.7451, 0.6281], ["O", 0.3852, 0.4028, 0.1566], ["Hf", 0.3852, 0.2026, 0.2513], ["O", 0.8423, 0.7535, 0.6901], ["O", 0.7056, 0.9307, 0.2544], ["O", 0.3117, 0.3116, 0.8461], ["N", 0.2581, 0.9305, 0.4787], ["Hf", 0.654, 0.243, 0.3031], ["O", 0.6696, 0.5456, 0.9618], ["N", 0.4921, 0.3265, 0.3492], ["Be", 0.0137, 0.5397, 0.7117], ["O", 0.3419, 0.5159, 0.3806], ["O", 0.4608, 0.2526, 0.6236], ["Be", 0.3578, 0.6931, 0.9937], ["O", 0.6438, 0.3556, 0.1175], ["Hf", 0.7138, 0.5812, 0.3402], ["O", 0.1678, 0.7765, 0.2262], ["Hf", 0.4772, 0.0362, 0.0495], ["O", 0.0346, 0.2464, 0.896], ["Hf", 0.3969, 0.6417, 0.5228], ["Hf", 0.281, 0.3531, 0.0155], ["N", 0.6832, 0.8849, 0.4955], ["O", 0.4581, 0.6827, 0.0942], ["N", 0.8032, 0.1952, 0.1846], ["N", 0.6451, 0.9472, 0.7864]]}, "structure_after_r2scan": {"lattice_angstrom": [[11.236, -0.074, -0.101], [-0.074, 11.029, 0.02], [-0.101, 0.02, 11.164]], "sites_fractional": [["Hf", 0.9469, 0.3978, 0.9259], ["Be", 0.1245, 0.9419, 0.7979], ["Hf", 0.5707, 0.8081, 0.1749], ["Be", 0.085, 0.6637, 0.2184], ["Hf", 0.7443, 0.0416, 0.0978], ["O", 0.2243, 0.6803, 0.5417], ["O", 0.1801, 0.9751, 0.049], ["O", 0.8146, 0.7383, 0.9115], ["O", 0.8728, 0.4429, 0.0767], ["Hf", 0.9595, 0.1182, 0.2625], ["N", 0.729, 0.699, 0.1844], ["Be", 0.732, 0.9829, 0.3873], ["O", 0.67, 0.1758, 0.7418], ["N", 0.468, 0.9888, 0.6056], ["Hf", 0.007, 0.0736, 0.9732], ["Be", 0.1741, 0.8209, 0.5718], ["O", 0.619, 0.4642, 0.7348], ["Be", 0.2452, 0.9901, 0.6143], ["N", 0.9735, 0.7042, 0.1305], ["Hf", 0.8684, 0.8267, 0.2489], ["N", 0.5423, 0.1298, 0.2044], ["N", 0.9941, 0.5113, 0.5766], ["N", 0.6098, 0.9115, 0.0396], ["Hf", 0.8274, 0.9013, 0.8077], ["O", 0.2065, 0.6908, 0.9795], ["N", 0.9224, 0.9712, 0.127], ["Hf", 0.4766, 0.8851, 0.7705], ["O", 0.2041, 0.342, 0.3723], ["Hf", 0.3001, 0.8703, 0.3011], ["N", 0.0136, 0.9008, 0.8823], ["O", 0.0392, 0.8042, 0.5456], ["O", 0.1102, 0.5645, 0.3128], ["Hf", 0.8661, 0.405, 0.4907], ["O", 0.4141, 0.9082, 0.17], ["O", 0.1316, 0.449, 0.9938], ["O", 0.9273, 0.5511, 0.8229], ["N", 0.9471, 0.2714, 0.3984], ["O", 0.4869, 0.4795, 0.554], ["Be", 0.2124, 0.4779, 0.3411], ["Hf", 0.5292, 0.5101, 0.0701], ["O", 0.7853, 0.3516, 0.8545], ["Hf", 0.8185, 0.6269, 0.0511], ["Hf", 0.1749, 0.2266, 0.7404], ["Be", 0.4498, 0.4589, 0.2924], ["Be", 0.1696, 0.5655, 0.9188], ["Hf", 0.0428, 0.6424, 0.4666], ["Be", 0.2661, 0.0509, 0.9483], ["Be", 0.228, 0.0714, 0.4094], ["Hf", 0.8566, 0.8413, 0.5328], ["O", 0.3842, 0.9948, 0.8927], ["O", 0.6998, 0.1236, 0.44], ["O", 0.2525, 0.3755, 0.6314], ["O", 0.0434, 0.1834, 0.641], ["Be", 0.4009, 0.1253, 0.5857], ["O", 0.6208, 0.1436, 0.9754], ["N", 0.3137, 0.1685, 0.0637], ["Be", 0.8517, 0.6663, 0.8], ["Be", 0.5562, 0.8203, 0.5147], ["O", 0.2765, 0.1184, 0.651], ["O", 0.1642, 0.0738, 0.8518], ["O", 0.5412, 0.3619, 0.9168], ["N", 0.8785, 0.6981, 0.3929], ["Be", 0.0924, 0.2633, 0.4035], ["Be", 0.2376, 0.4987, 0.6944], ["O", 0.1428, 0.5383, 0.7804], ["Be", 0.7613, 0.2769, 0.7351], ["Be", 0.6175, 0.4996, 0.6027], ["N", 0.8464, 0.9983, 0.6471], ["O", 0.0783, 0.1613, 0.1307], ["O", 0.4105, 0.7406, 0.8682], ["O", 0.7168, 0.5296, 0.5189], ["Hf", 0.3688, 0.3412, 0.4803], ["O", 0.8236, 0.0609, 0.9216], ["Hf", 0.0879, 0.8151, 0.034], ["O", 0.3488, 0.1584, 0.4398], ["Be", 0.7911, 0.3614, 0.1673], ["Be", 0.6684, 0.4398, 0.8658], ["N", 0.8918, 0.9789, 0.3894], ["Hf", 0.4545, 0.3809, 0.7439], ["Hf", 0.9219, 0.1285, 0.5298], ["O", 0.365, 0.5528, 0.7146], ["O", 0.2581, 0.0511, 0.2657], ["Be", 0.2022, 0.0892, 0.1366], ["O", 0.8219, 0.2814, 0.6104], ["Be", 0.6771, 0.0912, 0.8526], ["Be", 0.3933, 0.6126, 0.8314], ["O", 0.3737, 0.5278, 0.946], ["Be", 0.3931, 0.9123, 0.5047], ["N", 0.4407, 0.797, 0.4136], ["Be", 0.6112, 0.2796, 0.0058], ["O", 0.0995, 0.1232, 0.4087], ["O", 0.5514, 0.5495, 0.2571], ["N", 0.7719, 0.4186, 0.3108], ["O", 0.1989, 0.8907, 0.6974], ["Hf", 0.6541, 0.0376, 0.6109], ["O", 0.5048, 0.7471, 0.6319], ["O", 0.388, 0.4004, 0.1544], ["Hf", 0.3899, 0.2006, 0.2481], ["O", 0.8406, 0.75, 0.6932], ["O", 0.7065, 0.9299, 0.2538], ["O", 0.3143, 0.3098, 0.8454], ["N", 0.2523, 0.9341, 0.4774], ["Hf", 0.6561, 0.2458, 0.3029], ["O", 0.6683, 0.5472, 0.9641], ["N", 0.4929, 0.3263, 0.3488], ["Be", 0.0193, 0.5404, 0.7156], ["O", 0.3435, 0.5177, 0.3783], ["O", 0.4627, 0.2523, 0.622], ["Be", 0.3571, 0.6914, 0.992], ["O", 0.6456, 0.3556, 0.1188], ["Hf", 0.7133, 0.5804, 0.3425], ["O", 0.1714, 0.7764, 0.223], ["Hf", 0.4789, 0.0349, 0.0461], ["O", 0.0266, 0.2458, 0.8853], ["Hf", 0.3943, 0.6429, 0.525], ["Hf", 0.283, 0.3518, 0.0129], ["N", 0.6802, 0.8838, 0.4936], ["O", 0.4586, 0.6821, 0.0915], ["N", 0.806, 0.1975, 0.1869], ["N", 0.6441, 0.9479, 0.7877]]}, "run_times": ["r²SCAN and HSE06 on the channel in our DFT code, 2 runs (3 to 12 atoms): 8 to 30 s each on 16 vCPUs (AMD EPYC, Intel Xeon).", "melt, quench and vibrations of the glass with PET-MAD, 6 runs (120 atoms): 2,384 to 2,789 s each on 4 vCPUs (AMD EPYC).", "r²SCAN relaxation of the glass in our DFT code, 6 runs (120 atoms): 161 to 2,088 s each on 16 vCPUs (AMD EPYC, Intel Xeon).", "levels of the glass in our DFT code, once with HSE06 and twice with dielectric-dependent PBE0, 6 runs (120 atoms): 482 to 999 s each on 16 vCPUs (AMD EPYC, Intel Xeon).", "melt and quench of the film with PET-MAD, 16 runs (145 atoms): 2,393 to 2,933 s each on 4 vCPUs (AMD EPYC).", "relaxation of the sheet on the film with PET-MAD and D3, 16 runs (181 atoms): 491 to 1,113 s each on 4 vCPUs (AMD EPYC).", "r²SCAN+rVV10 relaxation of the stack in our DFT code, 16 runs (181 atoms): 78 to 226 s each on 16 vCPUs (AMD EPYC, Intel Xeon)."]}